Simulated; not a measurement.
{"formula": "Rb6CaCl8", "space_group": "R-3", "property": "electric field gradients and quadrupole couplings", "method": {"name": "r²SCAN+rVV10", "program": "dft", "known_error": "In our tests on 74 crystals, 83 quadrupole couplings of various elements lay typically 10% from the measured ones, and within 25% four times in five, though small ones can be far off."}, "notes": ["The gradients are for atoms at rest. Vzz is the tensor's principal value of largest size. A coupling is the size of eQVzz/h, for the isotope's tabulated quadrupole moment Q (Stone, IAEA, INDC(NDS)-0833, 2021). A site's number counts its element's sites in the structure's order.", "The remaining notes are on the crystal's structure and ground state.", "The gap of a halide in r²SCAN+rVV10 is typically 25 to 35% too narrow, by our tests."], "values": {"sites": {"Rb": {"Vzz_1e21_V_per_m2": 1.79, "asymmetry": 0.7, "isotope": "87Rb", "quadrupole_coupling_size_MHz": 5.78, "highest_NQR_line_MHz": 3.12}, "Ca": {"Vzz_1e21_V_per_m2": 0.126, "asymmetry": 0.0, "isotope": "43Ca", "quadrupole_coupling_size_MHz": 0.124, "highest_NQR_line_MHz": 0.027}, "Cl1": {"Vzz_1e21_V_per_m2": 0.94, "asymmetry": 0.0, "Vzz_axis": "along c", "isotope": "35Cl", "quadrupole_coupling_size_MHz": 1.87, "highest_NQR_line_MHz": 0.933}, "Cl2": {"Vzz_1e21_V_per_m2": 2.55, "asymmetry": 0.38, "Vzz_axis": "towards a neighbouring Ca", "isotope": "35Cl", "quadrupole_coupling_size_MHz": 5.04, "highest_NQR_line_MHz": 2.58}}}, "structure": {"cell": {"a": 9.436, "c": 18.883}, "sites": [["Rb", "18f", 0.0177, 0.4086, 0.9183], ["Ca", "3a", 0, 0, 0], ["Cl", "6c", 0, 0, 0.3439], ["Cl", "18f", 0.0084, 0.2441, 0.0821]], "relaxed_in": "r²SCAN+rVV10", "starting_structure": "a calculated one from the Alexandria database"}, "ground_state": {"method": "r²SCAN+rVV10", "program": "dft", "energy_above_hull_meV_per_atom": 26, "magnetic_order": "none"}, "notes_on_the_results": {"notes": ["By Löwdin's projections, Cl1's p orbital along the axis of Vzz holds 1.94 electrons, and the two across it 1.94 each on average; Cl2's p orbital along the axis of Vzz holds 1.87 electrons, and the two across it 1.92 each on average. These counts move charge from anions to cations, so they compare only between sites with like neighbours, and to about 0.03 electron. In our tests an imbalance of under 0.2 electron followed the gradient poorly."]}, "run_times": {"this_property": ["r²SCAN+rVV10 single point with electric field gradients (15 atoms, 80 k-points): 15 s on 16 vCPUs (Intel Xeon).", "r²SCAN+rVV10 single point (15 atoms, 80 k-points): 15 s on 16 vCPUs (Intel Xeon).", "Together these used 8.0 vCPU-minutes."]}}